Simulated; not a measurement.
{"title": "ClF₃ breaking its Cl–F bond, on bare 4H-SiC(11-20)", "sort": "an etchant's dissociation", "process": "chemical etching, by neutral molecules or atoms in a vacuum, with no ions, light or solvent", "equation": "the surface + ClF₃(g) → ClF (near the surface, with no covalent bond to it) + 2 F (each on 1 Si)", "notation": "A star marks an atom that is bound to the rest of the solid, a dot a dangling bond, and (g) one molecule or atom in the gas.", "surface": "bare 4H-SiC(11-20).", "molecules": ["ClF₃, chlorine trifluoride"], "series": [{"series": "A molecule breaks one of its bonds on a bare surface (the surface: bare 4H-SiC(11-20))", "what_changes": "the etchant", "here": "ClF₃"}, {"series": "A molecule breaks one of its bonds on a bare surface (the etchant: ClF₃)", "what_changes": "the surface and its site", "here": "bare 4H-SiC(11-20)"}], "method": {"slab": "The slab was cut from the bulk crystal, with 7 atomic layers and a bare, relaxed back. The lowest 3 are held. The best arrangements from annealing with the learned potential PET-MAD-S were at most 0.01 eV lower in DFT. For this record DFT relaxed all but the 48 held atoms of the slab's 112 (Si₅₆C₅₆), in a periodic cell of 10.65 by 10.07 Å at 90° (1.07 nm²) that is 25 Å high.", "dft": "Plane-wave PAW DFT, with a cutoff of 570 eV (around which the plane waves fade out), a 2×2 mesh of k-points shifted from Γ by 0.5 and 0.5 of a step, Gaussian smearing of 0.01 eV and a dipole correction. Each gas is one molecule in a box, at the same cutoff. Structures were converged on r²SCAN+rVV10's own forces, to 0.03 eV/Å unless a doubt says otherwise, by our optimiser, in which a learned potential only chooses the next point. Each energy is then a single point with a search for lower electronic states, magnetic ones included. The values in HSE06-D3(BJ), rev-vdW-DF2 and RPBE are such single points on r²SCAN+rVV10's structures, and not those methods' own minima or saddles. RPBE has no dispersion term, so can put a state that dispersion binds, as it does a large adsorbed molecule, far too high.", "search": "Paths were searched with the potential PET-MAD (PET-MAD-S 1.6, learned from r²SCAN without spin), with D3(BJ) added. From 12 choices of reacting atoms it relaxed 80 poses with the bonds half made, tried to climb from 3 of them to saddles, and drove the bonds from 10 other starts, and found 10 paths, repeats included. The choices were of these sorts: with only F drawn to Si; with F drawn to Si and Cl to C; with F drawn to Si and Cl to Si. One of the lowest paths was then tried in DFT. A lower path, or another reaction altogether, may exist. Any barrier between the gas and the path's start wasn't searched for in DFT. Beside those counts, a second search from 25 new starts, with another learned potential, offered DFT no further path. The lowest product was sought from poses of the whole gas, and then by 940 relaxations in another learned potential, with the fragments set down at random sites or as in like cases' products. DFT relaxed 3 of the forms that those searches gave, and 2 more, built by rule from this or like cases' products. The times that are listed leave out those searches' runs on the potentials.", "zero_point_terms": "They are harmonic, from the vibrations of 6 atoms at and around the reacting bonds, with all the others held."}, "known_errors": ["This sort of step hasn't been checked against measurements. Where 17 saddles from the same search were set against experiments, mostly for small molecules on silicon and metals, r²SCAN+rVV10's energy from the gas was off by 0.38 eV on average (70% of their mean size), and too low in 16.", "In a random 44 steps with a whole barrier, a harder search from another seed moved that by a mean 0.04 eV (3%), and lowered no highest saddle by over 0.05 eV, but in two it found only a barrier 0.3 or 0.5 eV (5 or 48%) higher. Of eight with a partial or stray path, it lowered one by 1.05 eV (75% of those barriers' mean). Of 11 with no barrier, it gave a saddle in one. ", "Energies are electronic ones, extrapolated to no smearing, with no zero-point, thermal or entropy terms and no spin–orbit coupling. They hold for this slab and coverage, and the slab's size wasn't varied for this case."], "doubts": ["Some of these results are doubtful; see the notes after them."], "reacting_bonds": {"mechanism_searched": "One Cl–F bond parts. The halves were drawn towards open atoms of the surface, but are free to end anywhere, or to part further.", "site_and_mechanism": "with F drawn to Si and Cl to Si", "bonds_to_break": ["F115–Cl113"], "pairs_that_the_search_drew_together": ["Si97–F115", "Si101–Cl113"]}, "outcome": "No barrier was found along this path. DFT followed it downhill to the reacted state. It starts 0.26 eV below the reactants apart, with the gas's nearest atom 3.2 Å from one of the surface's. The lowest product found with the same fragments as the path's end is ClF (on 1 C and 1 Si) + 2 F (each on 1 Si), which leaves two unpaired electrons on the surface. DFT also met a lower product, in which more of the gas's bonds have parted, for a reaction energy of -13.57 eV in r²SCAN+rVV10. The lowest product found with just one bond parted gives -4.45 eV in r²SCAN+rVV10, but has a bent ClF₂, and a straight one parted further as DFT relaxed it.", "values": [{"quantity": "barrier from the path's start to its end", "definition": "No saddle was found, in r²SCAN+rVV10. The other methods didn't test that.", "eV": {"r²SCAN+rVV10": 0.0}}, {"quantity": "reaction energy", "definition": "The energy of the path's end less that of the reactants apart. It's negative where the step releases energy. The product is the minimum in which this path ends, and may not be the lowest.", "eV": {"r²SCAN+rVV10": -7.59, "HSE06-D3(BJ)": -7.45, "rev-vdW-DF2": -6.84, "RPBE": -6.31}, "agreement": "The slab's 3 methods with dispersion agree on the sign, and span 0.75 eV, or 10% of r²SCAN+rVV10's value. RPBE, without dispersion, has the same sign as r²SCAN+rVV10.", "zero_point_term_to_add_eV": {"r²SCAN+rVV10": 0.02}}, {"quantity": "reaction energy to the lowest product found", "definition": "The energy of splitting into the same fragments, to the lowest product of a separate search over sites and conformers, which a learned potential proposed and DFT relaxed. No path to that product was calculated. This case's series take this value. In it Cl113 is bonded to F114, Si102 and C110; F115 is bonded to Si97; F116 is bonded to Si99.", "eV": {"r²SCAN+rVV10": -9.12, "HSE06-D3(BJ)": -8.83, "rev-vdW-DF2": -8.31, "RPBE": -7.53}, "agreement": "The slab's 3 methods with dispersion agree on the sign, and span 0.81 eV, or 9% of r²SCAN+rVV10's value. RPBE, without dispersion, has the same sign as r²SCAN+rVV10."}], "states": {"about": "All of these are r²SCAN+rVV10's, unless a key names another method. An atom's number is its place in the cell, and a bonded neighbour is any atom within about 1.3 times the sum of the covalent radii, which at a saddle can be a mere contact. Energies count from the surface before the step, with any arriving gas far away. Atoms' moments are Hirshfeld's. A slab's gap and edges are those of the whole thin slab at its k-points, surface states and underside included, so they aren't the material's own. Those points omit Γ, so they can overstate even the slab's gap, and serve only to compare states. Where a molecule has no bound empty level, its LUMO is a state of its box. The dipole is the whole cell's, and is positive where its positive end is on top.", "in_order": [{"state": "the surface before the step", "is": "a minimum", "bonded_neighbours_Å": {"Si97": "C105 1.76, C112 1.77, C95 1.85", "Si101": "C109 1.75, C105 1.77, C90 1.84"}, "bader_charges_e": {"Si97": 2.76, "Si101": 2.74}, "gap_eV": {"r²SCAN+rVV10": 1.4, "HSE06-D3(BJ)": 1.97}, "band_edges_from_the_vacuum_eV": {"r²SCAN+rVV10": {"highest_filled": -5.7, "lowest_empty": -4.3}, "HSE06-D3(BJ)": {"highest_filled": -6.03, "lowest_empty": -4.05}}, "dipole_e_Å": 0.0}, {"state": "the arriving gas", "is": "a molecule of ClF₃", "lengths_Å": {"F115–Cl113": 1.61}, "bonded_neighbours_Å": {"Cl113": "F115 1.61, F114 1.71, F116 1.71", "F115": "Cl113 1.61"}, "bader_charges_e": {"Cl113": 1.31, "F115": -0.37}, "homo_lumo_gap_eV": {"r²SCAN+rVV10": 3.45, "HSE06-D3(BJ)": 5.12}}, {"state": "the path's start", "is": "no minimum, but the point from which DFT's free relaxation began, as the potential's search placed it", "energy_eV": -0.26, "lengths_Å": {"F115–Cl113": 1.63, "Si97–F115": 3.52, "Si101–Cl113": 3.97}}, {"state": "the path's end", "is": "a minimum", "energy_eV": -7.59, "lengths_Å": {"F115–Cl113": 3.56, "Si97–F115": 1.59, "Si101–Cl113": 3.33}, "bonded_neighbours_Å": {"Si97": "F115 1.59, C112 1.81, C105 1.83, C95 1.91", "Si101": "F116 1.61, C109 1.81, C105 1.84, C90 1.89", "Cl113": "F114 1.64", "F115": "Si97 1.59"}, "bader_charges_e": {"Si97": 3.07, "Si101": 3.06, "Cl113": 0.39, "F115": -0.88, "sum over the atoms from the gas": -1.76}, "moments_muB": {"cell": -2.0, "C105": -0.59, "C107": -0.55}, "gap_eV": {"r²SCAN+rVV10": 0.55, "HSE06-D3(BJ)": 1.1}, "dipole_e_Å": -0.35, "other_bonds_since_the_reactants": "Si101–F116 formed, and Cl113–F116 parted"}]}, "structures": {"about": "Positions in Å of the reacting groups and the atoms that hold them, with the vacuum along +z. The minima and saddles are r²SCAN+rVV10's. The slab is periodic in its plane, so two bonded atoms may be printed a cell apart.", "the path's start": "C90 8.01 8.19 13.74; C95 6.22 10.70 13.75; Si97 5.16 9.95 15.06; Si101 6.93 7.45 15.03; C105 5.34 8.21 15.30; C109 7.08 5.71 15.20; C112 3.58 10.75 15.20; Cl113 6.73 8.39 18.87; F114 5.51 9.34 19.60; F115 7.12 9.68 17.97; F116 7.99 7.54 18.06", "the path's end": "C90 8.00 8.18 13.76; C95 6.21 10.68 13.75; Si97 5.28 10.08 15.30; Si101 7.09 7.50 15.28; C105 5.42 8.26 15.13; C109 7.10 5.70 15.24; C112 3.59 10.73 15.19; Cl113 5.99 7.57 18.42; F114 4.81 7.21 19.50; F115 6.03 10.63 16.60; F116 7.76 8.05 16.64"}, "notes_on_the_results": {"doubts": ["The program warned of the electronic state or energy of the lowest product (changed order).", "The program warned of the lowest product in rev-vdW-DF2 (changed order).", "The program warned of the lowest product in RPBE (changed order).", "By the path's end, Cl113–F116 parted too. The search didn't ask for that, and the energies include it.", "The total spin changes between the path's start and the path's end. The crossing between the spin states wasn't calculated, and may lie higher or slow the step.", "The program warned of the electronic state or energy of the path's end (changed order)."]}, "run_times": ["search for the step's paths with the learned potential PET-MAD and D3(BJ) (116 atoms): 768 s on 16 vCPUs (AMD EPYC).", "starts for a second search with the learned potential PET-MAD and D3(BJ) (116 atoms): 356 s on 8 vCPUs (AMD EPYC).", "searches for saddles and their ends with a learned potential, and not DFT (116 atoms): 74 s on one shared H100.", "r²SCAN+rVV10 relaxation, with the learned potential PET-MAD choosing the steps, 9 runs (112 to 116 atoms): 85 to 685 s each on 16 vCPUs (AMD EPYC 9755, Intel Xeon 6975P-C).", "r²SCAN+rVV10 single point, with a search for lower electronic states, 13 runs (112 to 116 atoms): 85 to 640 s each on 16 vCPUs (AMD EPYC, AMD EPYC 9755, Intel Xeon, Intel Xeon 6975P-C, Intel Xeon Platinum 8488C).", "r²SCAN+rVV10 relaxation of a molecule in the DFT code, with the learned potential PET-MAD choosing the steps (4 atoms): 16 s on 8 vCPUs (AMD EPYC).", "r²SCAN+rVV10 single point of a molecule in the DFT code, with a search for lower electronic states (4 atoms): 16 s on 8 vCPUs (AMD EPYC).", "r²SCAN+rVV10 search for saddles and their ends in the DFT code, with the learned potential PET-MAD choosing the steps, 2 runs (116 atoms): 361 to 4,049 s each on 16 vCPUs (AMD EPYC, Intel Xeon).", "rev-vdW-DF2 single point, with a search for lower electronic states, 3 runs (112 to 116 atoms): 64 to 308 s each on 16 vCPUs (AMD EPYC, AMD EPYC 9755).", "RPBE single point, with a search for lower electronic states, 3 runs (112 to 116 atoms): 58 to 233 s each on 16 vCPUs (AMD EPYC 9755, Intel Xeon).", "HSE06-D3(BJ) single point, with a search for lower electronic states, 2 runs (116 atoms): 24 to 32 s each on one H100.", "rev-vdW-DF2 single point of a molecule in the DFT code, with a search for lower electronic states (4 atoms): 15 s on 8 vCPUs (AMD EPYC).", "RPBE single point of a molecule in the DFT code, with a search for lower electronic states (4 atoms): 6 s on 8 vCPUs (AMD EPYC).", "HSE06-D3(BJ) single point of a molecule in the DFT code, with a search for lower electronic states (4 atoms): 34 s on 8 vCPUs (Intel Xeon).", "HSE06-D3(BJ) single point, with a search for lower electronic states (112 atoms): 342 s on 16 vCPUs (AMD EPYC).", "r²SCAN+rVV10 force constants by finite differences in the DFT code, 2 runs (112 to 116 atoms): 160 to 1,859 s each on 16 vCPUs (Intel Xeon).", "r²SCAN+rVV10 force constants by finite differences in the DFT code (4 atoms): 137 s on 8 vCPUs (Intel Xeon)."]}